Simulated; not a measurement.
{"material": "amorphous Ge₂₁Si₁₈S₆₁", "nominal_atomic_percent": {"Ge": 21.0, "S": 61.0, "Si": 18.0}, "how_its_cells_were_made": "A learned potential (a NEP) cooled 6 melts of about 100 atoms (starting temperature 1200 K) at 0.7 K/ps, under 0.3 GPa, and another, PET-MAD, annealed them. VASP, in r²SCAN+rVV10 without spin, then relaxed each glass's atoms and volume at 0 K. The melts were cooled under a load, which was chosen to bring six trial glasses near their measured densities. So fast a quench leaves more disorder than a real glass has, and the composition may really crystallise or unmix.", "cell": "Number 5 of 6. One cell's values scatter about the glass's.", "atoms_in_the_cell": {"Ge": 21, "S": 61, "Si": 18}, "structure": {"method": "A learned potential's quench, last relaxed in r²SCAN+rVV10 by our DFT code.", "cubic_cell_side_angstrom": 13.678, "positions_angstrom": {"Ge": [[5.19, 3.11, 9.04], [1.5, 11.44, 12.64], [6.22, 0.99, 10.15], [6.8, 7.77, 7.25], [2.67, 11.4, 8.43], [3.09, 10.51, 10.88], [11.48, 12.79, 5.56], [6.63, 10.04, 8.61], [13.41, 6.9, 4.05], [0.79, 3.31, 13.44], [2.11, 6.8, 0.93], [3.71, 1.55, 13.49], [3.5, 13.36, 7.13], [0.36, 13.53, 11.92], [12.09, 0.73, 13.19], [1.91, 4.17, 3.01], [8.87, 12.77, 5.42], [2.57, 8.51, 4.11], [3.88, 9.98, 0.9], [1.14, 10.3, 6.79], [10.32, 4.87, 1.3]], "S": [[11.33, 0.79, 7.15], [11.24, 7.19, 3.17], [9.95, 11.41, 0.39], [7.95, 12.04, 11.44], [0.12, 1.45, 4.79], [1.07, 5.5, 13.01], [1.4, 8.07, 7.24], [11.71, 6.78, 7.47], [4.49, 12.36, 11.35], [13.37, 10.31, 13.43], [11.16, 10.86, 10.64], [1.38, 10.55, 4.64], [2.91, 3.59, 4.91], [10.1, 0.69, 12.16], [13.48, 3.49, 7.85], [7.36, 0.08, 0.8], [7.04, 11.48, 5.11], [0.03, 13.15, 9.67], [11.2, 3.85, 5.58], [10.33, 4.38, 9.11], [6.48, 8.13, 5.04], [3.38, 0.07, 4.91], [9.84, 9.4, 5.65], [0.36, 9.48, 10.13], [8.63, 8.43, 13.09], [6.22, 5.05, 9.83], [3.46, 5.58, 2.22], [5.98, 6.14, 13.15], [7.49, 2.94, 12.42], [4.35, 9.96, 7.5], [8.58, 9.42, 2.67], [8.28, 5.85, 1.94], [11.97, 7.56, 12.12], [3.14, 8.27, 13.25], [3.39, 7.44, 9.98], [12.64, 10.81, 7.35], [2.25, 1.45, 7.65], [5.7, 3.11, 6.81], [7.81, 1.12, 5.27], [5.98, 3.08, 1.62], [12.55, 13.55, 1.53], [11.95, 10.54, 2.98], [6.07, 9.28, 10.72], [13.51, 4.8, 2.89], [8.3, 6.13, 6.98], [9.44, 5.36, 12.4], [5.67, 13.46, 7.93], [2.53, 11.76, 0.93], [4.06, 3.56, 12.41], [1.7, 1.76, 11.9], [1.83, 2.38, 1.54], [9.85, 13.49, 3.37], [6.0, 10.45, 0.25], [12.31, 2.98, 13.31], [9.18, 7.81, 9.82], [4.4, 9.4, 2.92], [0.93, 8.17, 2.26], [3.12, 4.11, 9.05], [9.6, 2.62, 1.6], [4.63, 6.55, 7.1], [8.13, 1.47, 8.86]], "Si": [[10.95, 12.22, 2.1], [9.83, 6.33, 8.44], [10.47, 9.1, 3.6], [11.73, 4.65, 7.49], [6.92, 1.43, 7.13], [12.51, 2.31, 6.31], [6.08, 11.07, 11.89], [2.12, 1.69, 5.54], [5.88, 4.01, 13.36], [12.9, 11.17, 9.44], [7.94, 9.61, 4.68], [9.9, 7.36, 11.78], [4.38, 5.75, 9.18], [3.37, 8.1, 7.96], [8.01, 6.45, 13.67], [7.75, 2.19, 0.75], [12.55, 9.56, 11.65], [8.83, 12.96, 13.16]]}}, "density": {"method": "The volume that VASP's r²SCAN+rVV10 gave after the learned potential's quench.", "known_error": "It was about 4% under the measured density in 32 chalcogenide glasses and films.", "g_per_cm3": 2.59}, "thermal_conductivity": {"method": "Calculated by the harmonic theory of Allen and Feldman, in r²SCAN+rVV10 without spin, by our plane-wave PAW DFT code. That relaxed the cell's atoms again at its volume, to 0.003 eV/Å, and found its force constants by perturbation theory, at 300 eV and Γ. They were interpolated to 4×4×4 wavevectors, with the long-ranged forces of the Born charges. A mode's diffusivity sums its couplings to the others by the heat flux, and we gave that sum's delta function a Gaussian's standard deviation of 0.71 meV, which is four spacings of the lower half of the modes. The modes have Bose–Einstein statistics, and the structure is frozen at every temperature. Anharmonicity, the long free paths of sound waves, any electrons' heat and a film's interfaces are left out.", "known_error": "It usually reads low, and it failed its check on changes. For about 35 chalcogenide glasses and films at room temperature, it gave a median of about 0.75 of the measured value, and 0.6 to 1.15 for eight in ten. Most bulk selenides read about 0.7, as did Ge₂Sb₂Te₅, the best-measured film, while one laboratory's films and two Te-rich glasses mostly read high. It followed the changes among bulk Ge–Ga–Se glasses, but among like tellurides it did worse than assuming none. Other temperatures are unchecked, and many such glasses soften or crystallise below 600 K.", "at_300_k_w_per_m_k": 0.238, "along_x_y_and_z_at_300_k_w_per_m_k": [0.254, 0.263, 0.195], "by_temperature_w_per_m_k": {"100 K": 0.186, "150 K": 0.21, "200 K": 0.224, "250 K": 0.232, "300 K": 0.238, "400 K": 0.244, "500 K": 0.247, "600 K": 0.249}}, "dielectric_response": {"method": "Perturbation theory in r²SCAN+rVV10 by our DFT code, on one shifted k-point, with the ions' part from the harmonic modes at Γ. One soft mode can dominate that part in a cell.", "known_error": "These weren't checked against measurements, and defect levels in a quenched cell's gap can inflate them. In 99 chalcogenide cells the electronic constant was a median 6% above that of a method in VASP, and the static one 9%.", "electronic_dielectric_constant": 5.27, "static_dielectric_constant": 8.65, "mean_born_charges_e": {"Ge": 2.11, "S": -1.49, "Si": 2.59}}, "run_times": ["r²SCAN+rVV10 relaxation, perturbation theory with a field and Allen–Feldman sums in our DFT code (100 atoms): 520 s on 16 vCPUs (AMD EPYC)."]}